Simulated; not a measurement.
{"formula": "SrRh2PdGa4", "space_group": "R-3m", "property": "relaxed structure and formation energy", "method": {"name": "r²SCAN", "program": "dft", "known_error": "On alloys and other crystals with few anions or none in our tests, it missed measured formation enthalpies by 0.05 eV per atom and volumes by 1.5% on average. Its competing phases and elements may have used any of our builds. Put on one zero, their energies agreed within 0.13 meV per atom in nine of ten, but about one magnetic run in fifty ended in another state."}, "notes": ["A learned potential took the relaxation's first steps, and DFT finished it. No distortion of lower symmetry was looked for, except any that an order of spins or orbitals brings, so the crystal may be unstable against one.", "The hull is built from a list of measured and predicted phases of these elements, in the same method. Most of those were relaxed by a learned potential and then loosely by DFT, which in a few left the potential's cell as it was.", "In our tests the cohesive energies of 22 transition metals missed by 0.4 eV per atom on average, and a compound carries its elements' errors in proportion.", "The states at the Fermi level are averaged over about 0.1 eV.", "A label such as Ga1 counts that element's sites, in the structure's order.", "Our list of phases has no other structure of this formula, so none was compared."], "values": {"formation_energy_eV_per_atom": -0.633, "energy_above_hull_meV_per_atom": 93, "cohesive_energy_eV_per_atom": 4.15, "band_gap_eV": 0.0, "states_at_fermi_level_per_eV_per_atom": 0.42, "unenhanced_sommerfeld_coefficient_mJ_per_K2_per_mol_of_atoms": 1.0, "density_g_per_cm3": 7.79, "volume_Å3_per_atom": 18.09, "magnetic_order": "none", "dimensions_of_bonding": 3, "is_polar": false, "nearest_neighbours_Å": {"Rh–Ga": 2.54, "Pd–Ga": 2.6, "Sr–Ga": 3.2}, "neighbours": {"Sr": "6 Ga at 3.20 Å", "Rh": "7 Ga (3 at 2.54, 3 at 2.62 and 1 at 2.65 Å) and 3 Pd at 2.96 Å", "Pd": "8 Ga (2 at 2.60 and 6 at 2.64 Å) and 6 Rh at 2.96 Å", "Ga1": "4 Rh (3 at 2.54 and 1 at 2.65 Å), 3 Pd at 2.64 Å and 3 Ga at 2.93 Å", "Ga2": "1 Pd at 2.60 Å, 3 Rh at 2.62 Å, 3 Ga at 2.93 Å and 3 Sr at 3.20 Å"}, "shortest_distances_of_other_pairs_Å": {"Sr–Rh": 3.87}, "lowest_mixture_of_other_formulas": [{"formula": "RhGa", "space_group": "Pm-3m", "share_of_atoms": 0.3, "formation_energy_eV_per_atom": -0.727, "structure_is_from": "the Materials Project"}, {"formula": "SrRh2Ga3", "space_group": "Cmcm", "share_of_atoms": 0.3, "formation_energy_eV_per_atom": -0.736, "structure_is_from": "OQMD"}, {"formula": "SrPdGa3", "space_group": "Cmcm", "share_of_atoms": 0.25, "formation_energy_eV_per_atom": -0.659, "structure_is_from": "the Materials Project"}, {"formula": "SrPd3Ga2", "space_group": "P6/mmm", "share_of_atoms": 0.15, "formation_energy_eV_per_atom": -0.812, "structure_is_from": "OQMD"}], "energy_above_that_mixture_meV_per_atom": 93}, "structure": {"cell": {"a": 4.234, "c": 27.978}, "sites": [["Sr", "3a", 0, 0, 0], ["Rh", "6c", 0, 0, 0.2262], ["Pd", "3b", 0, 0, 0.5], ["Ga", "6c", 0, 0, 0.1314], ["Ga", "6c", 0, 0, 0.4072]], "relaxed_in": "r²SCAN", "before_relaxation": {"source": "a calculated one from the Alexandria database", "space_group": "R-3m", "cell": {"a": 4.279, "c": 27.995}, "sites": [["Sr", "3a", 0, 0, 0], ["Rh", "6c", 0, 0, 0.2276], ["Pd", "3b", 0, 0, 0.5], ["Ga", "6c", 0, 0, 0.1312], ["Ga", "6c", 0, 0, 0.4057]]}}, "notes_on_the_results": {"notes": ["The formation energy is relative to fcc Sr (ferromagnetic in r²SCAN, unlike the real metal; the moments lower that metal by about 8 meV per Sr atom), fcc Rh, fcc Pd (ferromagnetic in r²SCAN, unlike the real metal; the moments lower that metal by about 10 meV per Pd atom) and α-Ga.", "No lower state came from starting with parallel or opposed spins."]}, "run_times": {"relaxation_and_ground_state": ["The learned potential PET-MAD, first guess at the structure, which DFT may not use (8 atoms): 12 s on 4 vCPUs (AMD EPYC).", "r²SCAN single point, 8 runs (8 atoms): from 9 s (392 k-points, light settings) to 26 s (338 k-points, spin-polarised, light settings) on 4 vCPUs, summing to 2.5 min.", "r²SCAN single point, 4 runs (16 atoms, spin-polarised, light settings): from 7 s (169 k-points) to 35 s (196 k-points) on 16 vCPUs, summing to 71 s.", "r²SCAN relaxation (8 atoms, 338 k-points, 5 steps): 7 s on 16 vCPUs (Intel Xeon).", "r²SCAN single point with band energies (8 atoms, 392 k-points, bands at 180 k-points): 14 s on 16 vCPUs (Intel Xeon).", "Together these used 35 vCPU-minutes."]}}